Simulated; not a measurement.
{"material": "amorphous Sn₄₅Ga₃₇In₁₈ oxide", "family": "amorphous oxide semiconductors", "design": {"base": "Sn", "second": "In", "second_percent": 18, "third": "Ga", "third_percent": 37, "fourth": null, "fourth_percent": 0}, "nominal_atomic_percent": {"Ga": 13.58, "In": 6.61, "O": 63.3, "Sn": 16.51}, "method": "One cell of this glass, which learned potentials quenched from the melt and DFT then relaxed. One cell's values scatter about the glass's. Springs kept the hot anions from pairing. So fast a quench leaves more disorder than a real glass has, and the composition may really crystallise or unmix. VASP then calculated the cells in r²SCAN+rVV10 at one k-point, without spin. A cell counts as relaxed if no force is over 0.15 eV/Å. A learned potential proposes how the ions follow a strain or a field, and directions in which it slides are pinned. That can leave one cell's modulus a fifth too high. The moduli are Voigt's averages, an upper bound. Neighbours are counted within 1.32 times the cation's usual distance to its three nearest anions, and their means are over the cations. The mean bond length averages each kind of bond's median. The formation energy is from the elements' crystals and molecules, whose runs had their own cutoff and k-meshes, with no correction. The electrons' responses are plain r²SCAN's. The spectrum is of independent electrons on a finer mesh, with the empty bands raised by HSE06's shift. Tauc's line is fitted where α is 30,000 to 200,000 per cm, and no gap is given where it ends well below the cells' lowest transitions. The index is at 633 nm, from ε∞ in a finite field, with that spectrum's dispersion.", "check_against_measurements": {"summary": "Against measurements on dense films and bulk glasses of oxides and oxynitrides, this method's mean error, and its root-mean-square error in a change, were: density 1% low and 5% (45 cases); Young's modulus 18% low and 21% (29 cases); index 1% high and 3% (34 cases); dielectric constant κ 3% low and 37% (76 cases); Tauc gap 13% low and 23% (31 cases, and 1 with no value). Over amorphous materials of all sorts, they were 1% high and 2% for 50 bond lengths, and 1% high and 13% for 53 coordination numbers. No formation energy or thermal conductivity was compared.", "properties": {"density": {"bar": "met", "least_change_taken_as_resolved": "12%"}, "Young's modulus": {"bar": "missed, with an error in a change of 21% (23% among films), against a bar of 11% and 64% for predicting no change", "least_change_taken_as_resolved": "26%"}, "refractive index": {"bar": "missed, with an error in a change of 4.1% among films, against a bar of 3.5% and 19% for predicting no change", "least_change_taken_as_resolved": "7%"}, "dielectric constant κ": {"bar": "missed, with an error in a change of 37% (45% among films), against a bar of 15% and 90% for predicting no change", "least_change_taken_as_resolved": "57%"}, "mean bond length": {"bar": "missed, with an error in a change of 2.7% among films, against a bar of 2% and 22% for predicting no change", "least_change_taken_as_resolved": "4%"}, "mean coordination number": {"bar": "missed, with an error in a change of 13% (15% among films), against a bar of 10% and 69% for predicting no change", "least_change_taken_as_resolved": "17%"}}}, "atoms_in_the_cell": {"Ga": 14, "In": 6, "O": 62, "Sn": 16}, "density_g_per_cm3": 6.133, "youngs_modulus_gpa": 134.35, "mean_coordination": 5.306, "mean_bond_length_angstrom": 2.019, "formation_energy_ev_per_atom": -1.847, "bulk_modulus_gpa": 103.001, "shear_modulus_gpa": 52.374, "failures": [], "structure_from_the_learned_potential": {"cubic_cell_side_angstrom": 10.762, "positions_angstrom": {"Ga": [[9.678, 7.55, 0.545], [0.062, 3.158, 2.998], [1.306, 0.884, 7.309], [0.151, 7.081, 8.418], [5.68, 10.201, 3.18], [3.275, 7.799, 3.022], [6.015, 2.006, 4.346], [2.765, 0.392, 2.038], [2.624, 4.596, 8.082], [5.25, 4.949, 3.535], [6.714, 10.377, 6.357], [2.19, 4.811, 2.066], [4.961, 2.812, 1.663], [9.802, 1.392, 9.029]], "In": [[3.391, 2.213, 9.888], [2.814, 2.854, 4.829], [2.762, 7.565, 6.694], [3.053, 7.051, 10.351], [2.625, 10.351, 4.999], [8.364, 4.344, 4.777]], "O": [[0.215, 10.292, 8.153], [9.235, 4.213, 2.876], [5.811, 0.367, 7.752], [5.717, 0.253, 4.95], [3.591, 9.479, 6.724], [7.765, 2.308, 4.729], [7.107, 6.773, 2.034], [2.066, 8.211, 4.618], [5.028, 6.248, 10.268], [4.479, 6.654, 3.932], [6.583, 8.617, 4.204], [6.888, 3.101, 8.531], [6.479, 4.001, 2.432], [1.971, 5.5, 0.294], [1.98, 4.251, 6.405], [10.41, 2.735, 4.888], [3.822, 9.71, 3.206], [8.296, 10.595, 3.27], [1.847, 9.908, 1.118], [7.6, 1.467, 0.604], [2.295, 1.122, 3.639], [2.809, 8.838, 9.329], [8.27, 0.477, 8.812], [5.698, 8.703, 9.45], [10.539, 0.61, 10.581], [6.672, 8.524, 6.783], [9.66, 7.061, 2.535], [2.178, 6.35, 8.43], [4.2, 3.791, 8.357], [4.047, 7.804, 1.294], [1.781, 6.605, 2.712], [0.861, 3.511, 1.364], [8.841, 3.997, 6.79], [5.286, 3.019, 10.622], [6.733, 5.574, 4.727], [7.901, 7.667, 10.444], [4.843, 0.546, 10.058], [10.186, 1.412, 2.717], [2.419, 0.587, 8.912], [9.377, 9.225, 1.366], [4.834, 3.399, 4.673], [8.536, 10.622, 6.11], [9.604, 3.131, 9.809], [5.49, 1.339, 2.696], [7.041, 5.82, 8.142], [0.347, 10.725, 5.541], [9.727, 5.657, 0.367], [0.002, 2.152, 7.572], [0.295, 7.996, 10.073], [7.421, 4.752, 10.463], [2.721, 1.352, 6.276], [6.572, 9.391, 1.738], [10.304, 5.554, 5.2], [9.653, 8.389, 4.706], [3.29, 1.9, 1.172], [0.706, 7.83, 6.829], [9.193, 7.962, 7.885], [1.756, 3.431, 9.263], [3.981, 4.378, 2.226], [1.578, 4.051, 3.693], [10.441, 5.27, 8.489], [4.531, 6.584, 6.769]], "Sn": [[0.391, 4.357, 10.413], [6.653, 1.34, 9.566], [8.472, 4.404, 8.706], [5.813, 7.204, 5.418], [0.306, 7.033, 4.063], [8.036, 5.036, 1.541], [4.285, 10.051, 8.576], [9.386, 0.979, 4.602], [5.682, 4.602, 9.386], [1.179, 9.952, 10.02], [9.083, 0.437, 1.326], [0.036, 3.956, 6.475], [5.982, 7.809, 0.628], [10.031, 9.278, 6.543], [7.295, 7.792, 8.546], [8.238, 8.514, 3.015]]}}, "structure_relaxed_by_dft": {"cubic_cell_side_angstrom": 10.725, "positions_angstrom": {"Ga": [[9.654, 7.513, 0.554], [0.096, 3.121, 2.986], [1.289, 0.897, 7.274], [0.172, 7.04, 8.4], [5.684, 10.17, 3.187], [3.243, 7.79, 3.003], [6.004, 2.02, 4.323], [2.808, 0.409, 2.042], [2.614, 4.569, 8.044], [5.249, 4.98, 3.512], [6.69, 10.396, 6.383], [2.196, 4.791, 2.022], [4.975, 2.832, 1.654], [9.735, 1.301, 8.969]], "In": [[3.37, 2.194, 9.863], [2.814, 2.869, 4.82], [2.756, 7.521, 6.65], [3.031, 7.021, 10.312], [2.627, 10.332, 4.988], [8.334, 4.348, 4.738]], "O": [[0.154, 10.289, 8.155], [9.226, 4.177, 2.851], [5.735, 0.426, 7.746], [5.691, 0.274, 4.957], [3.61, 9.423, 6.684], [7.761, 2.308, 4.708], [7.033, 6.712, 2.035], [2.037, 8.186, 4.589], [5.003, 6.219, 10.207], [4.434, 6.662, 3.961], [6.544, 8.59, 4.195], [6.874, 3.066, 8.479], [6.49, 3.965, 2.446], [1.964, 5.441, 0.242], [1.967, 4.254, 6.358], [10.421, 2.712, 4.874], [3.815, 9.693, 3.194], [8.225, 10.568, 3.279], [1.88, 9.884, 1.115], [7.571, 1.498, 0.627], [2.282, 1.149, 3.635], [2.782, 8.797, 9.282], [8.178, 0.378, 8.838], [5.679, 8.678, 9.418], [10.488, 0.593, 10.566], [6.661, 8.527, 6.774], [9.58, 6.994, 2.526], [2.157, 6.323, 8.387], [4.186, 3.752, 8.309], [4.029, 7.779, 1.284], [1.747, 6.609, 2.635], [0.874, 3.444, 1.336], [8.787, 3.993, 6.743], [5.291, 3.001, 10.561], [6.717, 5.594, 4.721], [7.886, 7.64, 10.427], [4.8, 0.505, 10.084], [10.172, 1.367, 2.715], [2.402, 0.572, 8.875], [9.378, 9.192, 1.399], [4.824, 3.422, 4.649], [8.52, 10.611, 6.121], [9.551, 3.072, 9.757], [5.465, 1.331, 2.677], [7.029, 5.813, 8.103], [0.37, 10.68, 5.535], [9.708, 5.613, 0.346], [10.681, 2.14, 7.521], [0.311, 7.966, 10.056], [7.392, 4.727, 10.413], [2.735, 1.362, 6.27], [6.563, 9.354, 1.721], [10.264, 5.548, 5.181], [9.617, 8.365, 4.677], [3.278, 1.95, 1.186], [0.718, 7.834, 6.822], [9.17, 7.925, 7.871], [1.737, 3.374, 9.192], [4.012, 4.437, 2.166], [1.597, 4.07, 3.664], [10.409, 5.226, 8.441], [4.53, 6.548, 6.797]], "Sn": [[0.38, 4.284, 10.36], [6.596, 1.343, 9.57], [8.444, 4.371, 8.664], [5.787, 7.197, 5.436], [0.297, 6.997, 4.018], [8.023, 5.01, 1.524], [4.251, 10.015, 8.554], [9.363, 0.978, 4.593], [5.667, 4.587, 9.311], [1.169, 9.917, 10.001], [9.033, 0.432, 1.336], [0.023, 3.951, 6.457], [5.953, 7.773, 0.623], [9.992, 9.238, 6.525], [7.283, 7.777, 8.529], [8.195, 8.486, 3.014]]}}, "run_times": ["melt and quench on the learned potential PET-MAD-S 1.6 (with VASP's single points, to correct its pressure), 6 runs (98 to 101 atoms): 3,028 to 5,081 s each on 16 vCPUs (AMD EPYC).", "r²SCAN+rVV10 relaxation in VASP, 6 runs (98 to 101 atoms): 879 to 4,863 s each on 16 vCPUs (AMD EPYC, Intel Xeon).", "r²SCAN response to a field in VASP, 4 runs (98 to 101 atoms): 2,150 to 3,026 s each on 16 vCPUs (AMD EPYC).", "r²SCAN+rVV10 force constants in VASP, 4 runs (98 to 101 atoms): 1,782 to 2,074 s each on 16 vCPUs (AMD EPYC, Intel Xeon).", "r²SCAN+rVV10 elastic constants in VASP, with no result: 5,589 s on 16 vCPUs (AMD EPYC).", "HSE06 levels in VASP, 4 runs (98 to 101 atoms): 227 to 470 s each on 16 vCPUs (AMD EPYC, Intel Xeon).", "r²SCAN optical spectrum in VASP, 4 runs (98 to 101 atoms): 1,159 to 2,442 s each on 16 vCPUs (AMD EPYC, Intel Xeon).", "r²SCAN+rVV10 elastic constants in VASP, 5 runs (98 to 101 atoms): 2,121 to 10,760 s each on 16 vCPUs (AMD EPYC, Intel Xeon)."]}